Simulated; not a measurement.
{"formula": "Pb(OH)I", "space_group": "Pnma", "property": "band gap under pressure", "method": {"name": "r²SCAN, from cells of slightly less and more volume with the shape and atoms relaxed, at 0 K", "program": "dft", "known_error": "In our tests of r²SCAN on nine mostly stiff crystals without moments, the gap's dE/d ln V was on average 1.0 eV from the measured one and its dE/dP 7 meV per GPa, though a soft crystal's error per GPa can be many times that."}, "notes": ["The slopes leave out spin–orbit coupling, which can change them.", "The remaining notes are on the crystal's structure and ground state.", "The gap in r²SCAN is typically 20 to 30% too narrow, by our tests.", "With spin–orbit coupling a gap in r²SCAN is usually too narrow, so it needn't be nearer the real one than the gap without."], "values": {"gap_slope_with_pressure_meV_per_GPa": 50.0, "gap_slope_with_log_volume_eV": -1.23, "least_direct_gap_slope_with_log_volume_eV": -1.49, "hydrostatic_bulk_modulus_GPa": 24.6}, "structure": {"cell": {"a": 7.913, "b": 4.233, "c": 10.558}, "sites": [["Pb", "4c", 0.1803, 0.25, 0.0794], ["O", "4c", 0.3858, 0.25, 0.4656], ["H", "4c", 0.3145, 0.25, 0.3911], ["I", "4c", 0.4483, 0.25, 0.819]], "relaxed_in": "r²SCAN", "starting_structure": "a calculated one from the Materials Project"}, "ground_state": {"method": "r²SCAN", "program": "dft", "energy_above_hull_meV_per_atom": 0, "band_gap_eV": 3.24, "band_gap_with_spin_orbit_eV": 2.63, "magnetic_order": "none"}, "notes_on_the_results": {"notes": ["With 2% less and more volume (steps of 0.02 in ln V), and the shape and atoms relaxed, the pressure changes by +0.53 and −0.45 GPa, which is a bulk modulus of 24.6 GPa. Each 1% of volume changes a by 0.42%, b by 0.22% and c by 0.36%.", "The r²SCAN gap changes by +28 meV when squeezed and by −21 meV when stretched, so dE/d ln V is −1.23 eV and dE/dP is 50.0 meV per GPa.", "The least direct gap changes by +33 meV when squeezed and by −26 meV when stretched, so its dE/d ln V is −1.49 eV and its dE/dP is 60.8 meV per GPa."]}, "run_times": {"this_property": ["r²SCAN relaxation in a fixed cell, 8 runs (16 atoms, 120 k-points): from 10 s (1 step) to 20 s (5 steps) on 16 vCPUs (AMD EPYC), summing to 2.1 min.", "r²SCAN single point with band energies, 3 runs (16 atoms, 36 k-points, bands at 42 k-points): 8 s each on 16 vCPUs (AMD EPYC), summing to 24 s.", "Together these used 39 vCPU-minutes."]}}